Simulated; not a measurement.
{"formula": "HgCdTe2", "space_group": "I-42d", "property": "Raman spectrum", "method": {"name": "harmonic modes at Γ, from force constants by displacements in r²SCAN+rVV10, and Born charges and Raman tensors by perturbation theory in r²SCAN, with Placzek's formula for a powder's areas at 532 nm and 300 K, off resonance", "program": "The DFT code, with our own scripts for the modes, their symmetries and their areas", "known_error": "In our tests on 40 insulators, half of 110 measured Raman lines were met within 1.4%, and nine in ten within 7%."}, "notes": ["Strongest means of largest area. Widths aren't calculated, and a narrow line may stand taller.", "Only a few kinds of bond are examined in naming a mode's motion, so it may also stretch others.", "Stability away from Γ wasn't calculated.", "The values leave out spin–orbit coupling.", "The remaining notes are on the crystal's structure and ground state.", "The ground state's two gaps alone don't show whether spin–orbit coupling has inverted the bands.", "With spin–orbit coupling a gap in r²SCAN+rVV10 is usually too narrow, unless the bands are inverted, so it needn't be nearer the real one than the gap without."], "caution": "Some of these results are doubtful; see the notes after them.", "values": {"lines_allowed_by_symmetry": 13, "strongest_line_cm-1": null, "strongest_line_percent_of_area": null, "strongest_line_efficiency_1e-9_per_cm_per_sr": null, "total_efficiency_1e-9_per_cm_per_sr": null, "lines": [{"frequency_cm-1": 18, "symmetry": "E", "area_percent_of_strongest": null, "kinetic_energy_and_motion": "Hg 63%, Te 25%"}, {"frequency_cm-1": 29, "symmetry": "B2", "area_percent_of_strongest": null, "kinetic_energy_and_motion": "Hg 40%, Cd 33%, Te 27%"}, {"frequency_cm-1": 30, "symmetry": "B1", "area_percent_of_strongest": null, "kinetic_energy_and_motion": "Hg 54%, Cd 23%, Te 23%"}, {"frequency_cm-1": 39, "symmetry": "E", "area_percent_of_strongest": null, "kinetic_energy_and_motion": "Cd 44%, Te 33%, Hg 23%"}, {"frequency_cm-1": 96, "symmetry": "E", "area_percent_of_strongest": null, "kinetic_energy_and_motion": "Hg 54%, Cd 30%, Te 15%; stretches Hg–Te"}, {"frequency_cm-1": 108, "symmetry": "B1", "area_percent_of_strongest": null, "kinetic_energy_and_motion": "Cd 45%, Hg 43%"}, {"frequency_cm-1": 122, "symmetry": "B2", "area_percent_of_strongest": null, "kinetic_energy_and_motion": "Te 63%, Hg 22%, Cd 15%; stretches Hg–Te"}, {"frequency_cm-1": 122, "symmetry": "A1", "area_percent_of_strongest": null, "kinetic_energy_and_motion": "Te 100%"}, {"frequency_cm-1": 124, "symmetry": "E", "area_percent_of_strongest": null, "kinetic_energy_and_motion": "Te 59%, Cd 24%, Hg 17%; stretches Hg–Te"}, {"frequency_cm-1": 140, "symmetry": "E", "area_percent_of_strongest": null, "kinetic_energy_and_motion": "Te 62%, Cd 31%; stretches Cd–Te and Hg–Te"}, {"frequency_cm-1": 149, "symmetry": "E", "area_percent_of_strongest": null, "kinetic_energy_and_motion": "Te 61%, Cd 39%; stretches Cd–Te"}, {"frequency_cm-1": 152, "symmetry": "B1", "area_percent_of_strongest": null, "kinetic_energy_and_motion": "Te 66%, Cd 32%; stretches Cd–Te"}, {"frequency_cm-1": 153, "symmetry": "B2", "area_percent_of_strongest": null, "kinetic_energy_and_motion": "Te 66%, Cd 32%; stretches Cd–Te"}], "optical_modes_by_where_symmetry_allows_them": {"Raman": "A1 + 3B1", "Raman and infrared": "3B2 + 6E", "neither Raman nor infrared": "2A2"}, "mean_electronic_permittivity": 10.53}, "structure": {"cell": {"a": 6.517, "c": 13.057}, "sites": [["Hg", "4a", 0, 0, 0], ["Cd", "4b", 0, 0, 0.5], ["Te", "8d", 0.251, 0.25, 0.125]], "relaxed_in": "r²SCAN+rVV10", "starting_structure": "a calculated one from the Open Quantum Materials Database"}, "ground_state": {"method": "r²SCAN+rVV10", "program": "dft", "energy_above_hull_meV_per_atom": 5, "magnetic_order": "none"}, "notes_on_the_results": {"notes": ["In r²SCAN+rVV10 the least direct gap is only 0.34 eV, under our limit of 0.7 eV, below which a response of third order depends strongly on the gap, and may not be converged. So the lines' areas are unsettled, and nothing that rests on them counts as a value.", "Its lines under 50 cm⁻¹ aren't counted among the strongest, in the shares or in the efficiencies. They lie close to the laser's own line, and their areas go nearly as the inverse square of an unsure frequency. As calculated, and in percent of the strongest line above 50 cm⁻¹, those areas are 53 at 18, 823 at 29, 21 at 30 and 255 at 39 cm⁻¹.", "By the unsettled areas, the line of largest area above 50 cm⁻¹, at 96 cm⁻¹ and of symmetry E, has an efficiency of 788 × 10⁻⁹ per cm and steradian, and 64% of the area of all the transverse lines above 50 cm⁻¹. Together, they have 1222 × 10⁻⁹ per cm and steradian.", "With a least direct gap of only 0.34 eV in r²SCAN+rVV10, the Raman strengths are rough, and in our test a gap of 1.2 eV gave ZnO the wrong strongest line. They grow fast as a gap narrows, so any error in the gap shows in them, and a laser of 2.33 eV that is near the real gap, or above it, gives other strengths, by resonance.", "The lowest frequency is too near zero to tell whether the crystal would distort, since for such a vibration a real one under 20 cm⁻¹ can't be told from an imaginary one.", "Polar modes are given at their transverse frequencies, with only the Raman area that is scattered within about 15 cm⁻¹ of those. Their longitudinal and oblique waves scatter at other frequencies, up to 160 cm⁻¹, and are left out of the lines, the total and the shares.", "The remaining notes are on the crystal's structure and ground state.", "In r²SCAN+rVV10, a gap as narrow as this crystal's is often half the real one, or less."]}, "run_times": {"this_property": ["r²SCAN+rVV10 finite-difference Γ-point phonons with their ground state (8 atoms, 147 k-points): 69 s on 16 vCPUs (AMD EPYC).", "r²SCAN DFPT permittivity and Born charges with their ground state (8 atoms, 147 k-points, further k-points of its own for the field's response): 61 s on 16 vCPUs (AMD EPYC).", "r²SCAN DFPT Raman tensors and χ⁽²⁾ with their ground state (8 atoms, 4×4×4 k-mesh, 7×7×7 k-mesh for the density and further k-points of its own for the field's response): 26 min on 16 vCPUs (AMD EPYC).", "Together these used 7.4 vCPU-hours."]}}